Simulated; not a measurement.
{"formula": "C11H9Cl2NO2", "space_group": "P-1", "property": "spin–orbit splittings at the band edges", "method": {"name": "r²SCAN with spin–orbit coupling", "program": "dft", "known_error": "In our tests on 11 semiconductors with no atom heavier than tellurium, r²SCAN's split-off energies were typically 5% under the measured ones (in Carrier and Wei, arXiv:cond-mat/0403409), while its gaps are usually too narrow, and its spin splittings have had only one test against measurement (Sakano et al., arXiv:1205.3005)."}, "notes": ["The bands, and so the gap, were made self-consistent with spin–orbit coupling, with no atom moved.", "The crystal has an inversion, which with time reversal keeps every level twofold, so no band's spins are split.", "Coordinates of k are in the reciprocal axes of the conventional cell.", "The remaining notes are on the crystal's structure and ground state.", "In a crystal of molecules, the gap in r²SCAN+rVV10 was typically 35 to 45% narrower than by G₀W₀ in our tests."], "structure": {"cell": {"a": 6.4, "b": 7.38, "c": 11.879, "alpha": 95.75, "beta": 100.51, "gamma": 102.67}, "sites": [["C", "2i", 0.0183, 0.3638, 0.3118], ["C", "2i", 0.0267, 0.7234, 0.5927], ["C", "2i", 0.108, 0.2568, 0.9438], ["C", "2i", 0.1412, 0.0675, 0.9134], ["C", "2i", 0.1559, 0.6576, 0.7832], ["C", "2i", 0.2158, 0.2186, 0.8422], ["C", "2i", 0.2342, 0.8291, 0.5916], ["C", "2i", 0.2376, 0.4692, 0.3096], ["C", "2i", 0.3639, 0.7616, 0.7841], ["C", "2i", 0.4, 0.8475, 0.6882], ["C", "2i", 0.4521, 0.2992, 0.8625], ["H", "2i", 0.0005, 0.9564, 0.8707], ["H", "2i", 0.0551, 0.7204, 0.0788], ["H", "2i", 0.1253, 0.5934, 0.8585], ["H", "2i", 0.1227, 0.2134, 0.7557], ["H", "2i", 0.2146, 0.3477, 0.019], ["H", "2i", 0.2647, 0.897, 0.5176], ["H", "2i", 0.2699, 0.023, 0.968], ["H", "2i", 0.3695, 0.4841, 0.3847], ["H", "2i", 0.4941, 0.7778, 0.8594], ["O", "2i", 0.4152, 0.6937, 0.0499], ["O", "2i", 0.4961, 0.6296, 0.2345], ["N", "2i", 0.2727, 0.5395, 0.2185], ["Cl", "2i", 0.1766, 0.2973, 0.53], ["Cl", "2i", 0.3418, 0.015, 0.31]], "relaxed_in": "r²SCAN+rVV10", "starting_structure": "a measured one from the Crystallography Open Database"}, "values": {"r²SCAN_gap_without_the_coupling_eV": 3.07, "r²SCAN_gap_with_the_coupling_eV": 3.07, "valence_top_at": "zone-boundary point k = (0, 0.5, 0)", "conduction_bottom_at": "zone-boundary point k = (0, 0.5, 0)", "valence_spin_splitting_meV": 0, "valence_spin_splitting_coefficient_α_eV_Å": 0, "conduction_spin_splitting_meV": 0, "conduction_spin_splitting_coefficient_α_eV_Å": 0}, "ground_state": {"method": "r²SCAN+rVV10", "program": "dft", "energy_above_hull_meV_per_atom": 382, "magnetic_order": "none"}, "notes_on_the_results": {"notes": ["Without the coupling, neither edge is a threefold level that lies clear of the other bands, so no split-off energy is given."]}, "run_times": {"this_property": ["r²SCAN single point, 2 runs (50 atoms): 7 s (18 k-points) and 12 s (84 k-points) on 16 vCPUs.", "r²SCAN single point with band energies, 2 runs (50 atoms, 18 k-points): 11 s (bands at 15 k-points) and 27 s (bands at 82 k-points) on 16 vCPUs (AMD EPYC).", "r²SCAN+SOC single point with band energies (50 atoms, 18 k-points, with a search for the band edges over many further k-points): 18 s on 16 vCPUs (AMD EPYC).", "Together these used 20 vCPU-minutes."]}}